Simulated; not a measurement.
{"formula": "La4PdSe3", "space_group": "P2/c", "property": "Bader charges", "method": {"name": "r²SCAN+rVV10, with Bader's analysis of the density", "program": "our DFT code", "known_error": "In our tests on over 100 crystals, our DFT code's and VASP's mean charges of an element differed by 0.01 e in the median, and by about 0.3 e at most, in perchlorates, where our DFT code's match a calculation with all the electrons."}, "notes": ["A Bader charge is not an oxidation state: in a salt it's usually smaller, and in an alloy it also counts how the atoms share the space.", "Our own script averages the atoms' charges, and gives any maximum of the density on a bond between two like atoms of a non-metal or metalloid to those atoms.", "Electrons between the atoms, as in an electride, count as an atom's unless the density has a maximum there."], "values": {"mean_charges_e": {"La": 1.55, "Pd": -1.76, "Se": -1.48}, "mean_basin_volumes_Å3": {"La": 23.4, "Pd": 33.9, "Se": 32.7}}, "structure": {"cell": {"a": 7.524, "b": 8.616, "c": 7.369, "beta": 109.08}, "sites": [["La", "4g", 0.2436, 0.1223, 0.0044], ["La", "4g", 0.2478, 0.3724, 0.4991], ["Pd", "2e", 0, 0.1245, 0.25], ["Se", "2e", 0, 0.6244, 0.25], ["Se", "2f", 0.5, 0.3783, 0.25], ["Se", "2f", 0.5, 0.873, 0.25]], "relaxed_in": "r²SCAN+rVV10", "starting_structure": "a calculated one from the Alexandria database"}, "ground_state": {"method": "r²SCAN+rVV10", "program": "our DFT code", "energy_above_hull_meV_per_atom": 45, "magnetic_order": "none"}, "run_times": {"this_property": ["Our DFT code, r²SCAN+rVV10 single point with Bader charges (16 atoms, 192 k-points): 48 s on 16 vCPUs (Intel Xeon)."]}}